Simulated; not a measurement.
{"formula": "LiCe2Br6", "space_group": "C2/m", "property": "magnetic ordering temperature, exchange couplings and magnons", "method": {"name": "r²SCAN+rVV10 fit to collinear orders' energies, with a classical Monte Carlo", "program": "The DFT code and UppASD 6.0.2", "known_error": "Our tests had too few crystals with such spins to give its error."}, "notes": ["These values belong to the calculated collinear order, which may well not be the real one, and another order would have others.", "The couplings are from the energies of collinear orders, with the relaxed crystal held. 19 runs were made, in cells of up to 18 atoms. The k-meshes have 32 to 100 points. The order's distortion, which is averaged out of the structure, is left out of these runs too. It lowers the calculated order, so the model can understate that order's stability and its ordering temperature.", "The Curie–Weiss temperature is much rougher than an ordering temperature, and can have the wrong sign where couplings compete.", "With the same couplings, quantum spins S would have mean-field and Curie–Weiss temperatures (S + 1)/S times as large as these classical ones.", "The remaining notes are on the crystal's structure and ground state.", "r²SCAN leaves the 4f electron of trivalent Ce at the Fermi level, which can make an insulator a metal. A partly filled 4f shell has several states in r²SCAN, and a calculation can end in one that is up to 0.1 eV per atom above the lowest.", "Beside the open 4f shell of trivalent Ce, Eu or Yb, the gap in r²SCAN+rVV10 usually opens at the 4f levels, and was 4 to 8 times too narrow in our tests on five oxides.", "r²SCAN+rVV10 can choose the wrong magnetic order, or give one to a crystal that really has none."], "caution": "Some of these results are doubtful; see the notes after them.", "values": {"curie_temperature_K": null}, "structure": {"cell": {"a": 12.808, "b": 4.006, "c": 11.554, "beta": 110.7}, "sites": [["Li", "2a", 0, 0, 0], ["Ce", "4i", 0.3144, 0, 0.7024], ["Br", "4i", -0.0066, 0, 0.2367], ["Br", "4i", 0.207, 0, 0.1084], ["Br", "4i", 0.3532, 0, 0.4542]], "relaxed_in": "r²SCAN+rVV10", "starting_structure": "a calculated one from the Alexandria database"}, "ground_state": {"method": "r²SCAN+rVV10", "program": "dft", "energy_above_hull_meV_per_atom": 65, "magnetic_order": "ferromagnetic", "kind_of_order_is_decided_in_this_method": false}, "notes_on_the_results": {"notes": ["Those differ slightly, which adds to the error of any difference between the runs, and can by itself fail a check.", "Because of the f moments of Ce, none of the figures below is given as a value.", "They are fitted to E = −Σ J e·e over pairs of unit vectors, so a positive J favours parallel spins. There are 8 couplings, out to 7.9 Å, which take in those of longer bonds. Of the couplings, 5 are too small to tell from none, and taken as none. The fit has no separate term for one bond within that reach, at 7.43 Å, so its coupling is either missing or taken in by others. The model lacks a coupling between spins two steps apart along a row of neighbours, at 8.0 Å, which no order in a merely doubled cell can show. The fit misses the energies by 1.3 meV per spin, where those energies span 43 meV per spin. With only 7 of the couplings it misses by 1.6, so the others may be standing in for something else, and the results are rough. The spins are Ce 1.5 μB, by the orders' net moments. Spin–orbit coupling is left out, and the functional describes the f moments of Ce badly, so what follows may be far from the truth.", "The chief couplings in meV, each with the first atom's number of such neighbours: Ce–Ce +18.9 (2 at 4.01 Å), +2.1 (2 at 4.81 Å), +0.9 (2 at 7.93 Å).", "All of one atom's couplings add up to: Ce +43.9 meV.", "In the model this order is stable against every small turn, so no spiral, canting or other order lies lower. But the coupling that the model lacks, two steps along a row, can turn such an order into a spiral, and usually lowers the ordering temperature. So a spiral isn't ruled out for the crystal.", "In a classical Monte Carlo (UppASD) it orders at 49 K, against 170 K in mean field. In one direction its order has next to no stiffness, since its layers or chains are hardly coupled or since couplings cancel, and a lone layer or chain of such spins never quite orders. So the Monte Carlo's figure is only an estimate: the temperature at which the order spreads across the finite sample that was simulated, or across one of its layers. Whether and where the real crystal orders would depend on its anisotropy and on quantum fluctuations, which are left out. The Curie–Weiss temperature is +170 K for these classical spins.", "Magnons, by UppASD's linear spin-wave theory without anisotropy: their band is 112 meV wide, and some spins twist almost freely, at least in one direction, so no stiffness is given for the long waves.", "The remaining notes are on the crystal's structure and ground state.", "The magnetic order is undecided, since the lowest states are too close to rank with confidence.", "A distortion to a lower symmetry shifts atoms by up to 0.07 Å, which is averaged out in the structure that is given."]}, "run_times": {"this_property": ["r²SCAN+rVV10 single point, 13 runs (spin-polarised): from 2.2 min to 9.9 min (both of those: 18 atoms, 40 k-points) on 16 vCPUs, summing to 54 min.", "r²SCAN+rVV10 single point, 6 runs (18 atoms, spin-polarised): from 8 s (32 k-points) to 35 s (40 k-points) on 16 vCPUs, summing to 2.0 min.", "UppASD, classical Heisenberg Monte Carlo temperature scan with the model's ground state and spin waves (8 spins and 24 couplings per cell, supercells of some thousands of spins): 99 s on 16 vCPUs (AMD EPYC).", "Together these used 15 vCPU-hours."]}}